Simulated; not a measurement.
{"formula": "BiSbSe3", "space_group": "Pnma", "property": "large polarons", "method": {"name": "r²SCAN+rVV10, by Fröhlich's model and Feynman's solution of it, from the band masses, the Born charges and the vibrations at Γ, with the response to a field in r²SCAN", "program": "dft", "known_error": "In our tests on six simple semiconductors and halides, the electrons' coupling lay within 20% of the value that follows from measurements in five (listed by Devreese, arXiv:cond-mat/0004497) and was half of it in CuCl (whose measured phonon we took from memory), and holes, edges of d or f bands and compounds of Pb, Bi or Po weren't tested."}, "notes": ["Spin–orbit coupling is left out. Where an edge is made of the levels of Bi or Sb or Se, other than s levels, it can change that carrier's mass severalfold, and the other values change with the mass.", "Masses are in electron masses, at the polar phonons' energy from each band edge, and α is the Fröhlich coupling. The model leaves out short-range forces, which can trap a carrier whatever its α.", "Here k is in the reciprocal vectors of the cell that is given.", "The remaining notes are on the crystal's structure and ground state.", "The ground state's band edges weren't searched for again with spin–orbit coupling, so its gap with that may be too wide. The ground state's two gaps alone don't show whether spin–orbit coupling has inverted the bands.", "Without spin–orbit coupling, the gap in r²SCAN+rVV10 of a compound of Pb, Bi or Po can be far wider than the real one, as it is in PbTe and Bi₂Te₃.", "With spin–orbit coupling a gap in r²SCAN+rVV10 is usually too narrow, unless the bands are inverted, so it needn't be nearer the real one than the gap without."], "caution": "Some of these results are doubtful; see the notes after them.", "structure": {"cell": {"a": 10.868, "b": 4.076, "c": 13.413}, "sites": [["Bi", "4c", 0.163, 0.25, 0.0378], ["Sb", "4c", 0.0363, 0.25, 0.6367], ["Se", "4c", 0.1457, 0.25, 0.4605], ["Se", "4c", 0.3183, 0.25, 0.2102], ["Se", "4c", 0.4741, 0.25, 0.6293]], "relaxed_in": "r²SCAN+rVV10", "starting_structure": "a calculated one from the Alexandria database"}, "values": {"electron_frohlich_coupling": 0.68, "electron_polaron_binding_meV": 12, "electron_polaron_mass_m_e": 0.24, "hole_frohlich_coupling": 1.33, "hole_polaron_binding_meV": 25, "hole_polaron_mass_m_e": 1.1, "mean_longitudinal_polar_phonon_meV": 18}, "ground_state": {"method": "r²SCAN+rVV10", "program": "dft", "energy_above_hull_meV_per_atom": 13, "magnetic_order": "none"}, "notes_on_the_results": {"notes": ["ε∞ is 13.74 and ε₀ is 46.5, and 1/ε∞ − 1/ε₀, as a mean over directions, is 0.0502. The longitudinal polar modes that screen most lie between 13 and 25 meV.", "Electrons, at a point near k = (0.36, 0, 0): the conductivity mass is 0.21, and α uses ⟨√m⟩² = 0.23. Summed over the polar modes, α is 0.68, and with a mean phonon of 18 meV the length √(ħ/2mω) is 30.2 Å. The polaron is bound by 12.4 meV, and its mass is 0.24. With the band's anisotropy, the coupling is taken to add to the polaron's mass as α = 0.75 would in a round band. By direction and band, the masses run from about 0.12 to 0.53 or more, so one mass stands for them only roughly.", "Holes, at a point near k = (0.03, 0.06, 0.47): the conductivity mass is 0.84, and α uses ⟨√m⟩² = 0.91, over 2 bands. Summed over the polar modes, α is 1.33, and with a mean phonon of 18 meV the length √(ħ/2mω) is 15.2 Å. The polaron is bound by 24.7 meV, and its mass is 1.1. By direction and band, the masses run from about 0.36 to 3.5 or more, so one mass stands for them only roughly. At 0.28 Å⁻¹ from this edge the band is still within 0.03 eV of it, where even the heaviest fitted mass would put it 0.08 eV away. So these carriers are heavier along that way than the model takes them to be, and their values are rough. Another valley at the zone-boundary point k = (0, 0.5, 0.5), 0.10 eV further from the gap, is left out.", "The lowest vibration at Γ, at 16 cm⁻¹, is too near zero to tell whether the crystal would distort.", "With so narrow a calculated gap, ε∞ and a light band's mass can be far off, and the polarons' values with them.", "Spin–orbit coupling may invert the bands, and these values, which leave it out, could then be far off.", "The remaining notes are on the crystal's structure and ground state.", "Another structure of this formula, one from the Materials Project in space group Pnma too but with its atoms arranged differently, lies 8 meV per atom below the crystal."]}, "run_times": {"this_property": ["r²SCAN+rVV10 finite-difference Γ-point phonons with their ground state (20 atoms, 48 k-points): 4.6 min on 16 vCPUs (AMD EPYC).", "r²SCAN DFPT permittivity and Born charges with their ground state (20 atoms, 48 k-points, 144-point k-mesh for the density and further k-points of its own for the field's response): 6.6 min on 16 vCPUs (AMD EPYC).", "r²SCAN+rVV10 single point with band energies, 6 runs (20 atoms, 20 k-points): from 9 s (bands at 11 k-points) to 72 s (bands at 393 k-points) on 16 vCPUs (AMD EPYC), summing to 2.5 min.", "r²SCAN+rVV10 single point with band energies, 2 runs (20 atoms, 20 k-points, bands at 1 k-point): 20 s each on 4 vCPUs (AMD EPYC).", "Together these used 3.7 vCPU-hours."]}}